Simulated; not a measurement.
{"formula": "Mn3Au5", "space_group": "C2/m", "property": "relaxed structure and formation energy", "method": {"name": "r²SCAN", "program": "our DFT code", "known_error": "On magnetic metals in our tests, it missed measured formation enthalpies by 0.08 eV per atom and volumes by 2% on average. Its competing phases and elements may have used any of our builds. Put on one zero, their energies agreed within 0.13 meV per atom in nine of ten, but about one magnetic run in fifty ended in another state."}, "notes": ["A learned potential took the relaxation's first steps, and DFT finished it. No distortion of lower symmetry was looked for, except any that an order of spins or orbitals brings, so the crystal may be unstable against one.", "The values with spin–orbit coupling rest on a further run, with no atom moved and the spins started along c. All the others leave it out. In our tests on six compounds, our DFT code and VASP differed by 0.01 eV per atom on average in the coupling's effect on the formation energy.", "The hull is built from a list of measured and predicted phases of these elements, in the same method. Most of those were relaxed by a learned potential and then loosely by DFT, which in a few left the potential's cell as it was.", "In our tests the cohesive energies of 22 transition metals missed by 0.4 eV per atom on average, and a compound carries its elements' errors in proportion.", "The states at the Fermi level are averaged over about 0.1 eV.", "A label such as Mn1 counts that element's sites, in the structure's order.", "The formation energy is relative to antiferromagnetic δ-Mn (lower in r²SCAN than its usual form) and fcc Au.", "r²SCAN can give a metal moments that are too large, or that the real one lacks, and can choose the wrong order.", "r²SCAN's large moments on Mn made several metals' volumes over 5% too large in our tests."], "values": {"formation_energy_eV_per_atom": -0.263, "energy_above_hull_meV_per_atom": 53, "cohesive_energy_eV_per_atom": 3.61, "band_gap_eV": 0.0, "states_at_fermi_level_per_eV_per_atom": 0.34, "unenhanced_sommerfeld_coefficient_mJ_per_K2_per_mol_of_atoms": 0.8, "density_g_per_cm3": 14.21, "volume_Å3_per_atom": 16.8, "magnetic_order": "antiferromagnetic", "kind_of_order_is_decided_in_this_method": true, "net_moment_μB_per_formula_unit": 0.0, "formation_energy_with_spin_orbit_eV_per_atom": -0.278, "band_gap_with_spin_orbit_eV": 0.0, "states_at_fermi_level_with_spin_orbit_per_eV_per_atom": 0.33, "dimensions_of_bonding": 3, "is_polar": false, "nearest_neighbours_Å": {"Mn–Au": 2.69, "Au–Au": 2.81}, "neighbours": {"Mn1": "8 Au (4 at 2.69 and 4 at 2.81 Å) and 4 Mn (2 at 3.04 and 2 at 3.27 Å)", "Mn2": "10 Au at 2.80 to 3.05 Å and 2 Mn at 3.04 and 3.27 Å", "Au1": "8 Au (4 at 2.81 and 4 at 2.96 Å) and 4 Mn (2 at 2.85 and 2 at 3.05 Å) [cuboctahedron]", "Au2": "6 Mn (2 at 2.81, 2 at 2.82 and 2 at 2.84 Å) and 6 Au (2 at 2.81, 2 at 2.95 and 2 at 3.16 Å)", "Au3": "6 Mn (2 at 2.69, 2 at 2.80 and 2 at 2.84 Å) and 7 Au at 2.95 to 3.20 Å"}, "lowest_mixture_of_other_formulas": [{"formula": "Mn2Au3", "space_group": "I4/mmm", "share_of_atoms": 0.625, "formation_energy_eV_per_atom": -0.326, "structure_is_from": "Alexandria"}, {"formula": "MnAu2", "space_group": "I4/mmm", "share_of_atoms": 0.375, "formation_energy_eV_per_atom": -0.299, "structure_is_from": "the Materials Project"}], "energy_above_that_mixture_meV_per_atom": 53}, "structure": {"cell": {"a": 8.595, "b": 7.232, "c": 4.335, "beta": 94.04}, "sites": [["Mn", "2a", 0, 0, 0], ["Mn", "4i", 0.2671, 0, 0.4991], ["Au", "2b", 0, 0.5, 0], ["Au", "4e", 0.25, 0.25, 0], ["Au", "4h", 0, 0.221, 0.5]], "relaxed_in": "r²SCAN", "before_relaxation": {"source": "a calculated one from the Alexandria database", "space_group": "Cmmm", "cell": {"a": 7.403, "b": 8.556, "c": 4.306}, "sites": [["Mn", "2a", 0, 0, 0], ["Mn", "4j", 0, 0.269, 0.5], ["Au", "2b", 0.5, 0, 0], ["Au", "4e", 0.25, 0.25, 0], ["Au", "4h", 0.2186, 0, 0.5]]}}, "notes_on_the_results": {"notes": ["The crystal's relaxation began in space group Cmmm with 8 atoms in the primitive cell, and didn't keep that symmetry.", "Another structure of this formula, one from Alexandria in space group P4/mmm, lies 51 meV per atom below the crystal. That structure has a formation energy of −0.314 eV per atom and 16.7 Å³ per atom, and is listed with 8 atoms in its primitive cell. On its own mesh of k-points, that structure's gap is zero in r²SCAN."]}, "run_times": {"relaxation_and_ground_state": ["The learned potential PET-OMat, first guess at the structure, which DFT may not use (8 atoms): 7 s on 4 vCPUs (AMD EPYC).", "Our DFT code, r²SCAN single point, 7 runs (8 atoms, spin-polarised): from 15 s (64 k-points) to 39 s (336 k-points, light settings) on 4 vCPUs (Intel Xeon), summing to 3.3 min.", "Our DFT code, r²SCAN single point, 13 runs (spin-polarised): from 15 s (16 atoms, 168 k-points, light settings) to 48 s (16 atoms, 7×7×7 k-mesh) on 16 vCPUs (Intel Xeon), summing to 6.5 min.", "Our DFT code, r²SCAN relaxation, 3 runs (spin-polarised): from 26 s (8 atoms, 288 k-points, 10 steps) to 64 s (16 atoms, 144 k-points, 7 steps) on 16 vCPUs (Intel Xeon), summing to 2.1 min.", "Our DFT code, r²SCAN single point with band energies (16 atoms, 7×7×7 k-mesh, bands at 216 k-points, spin-polarised): 1.9 min on 16 vCPUs (Intel Xeon).", "Our DFT code, r²SCAN single point with density of states (16 atoms, 80 k-points, 640-point k-mesh for the density of states, spin-polarised): 56 s on 16 vCPUs (Intel Xeon).", "Our DFT code, r²SCAN+SOC single point with density of states (16 atoms, 80 k-points, 640-point k-mesh for the density of states): 3.4 min on 16 vCPUs (Intel Xeon).", "Together these used 4.2 vCPU-hours."]}}